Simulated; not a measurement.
{"formula": "MgF2", "space_group": "P4_2/mnm", "property": "Seebeck coefficient against doping and temperature", "of": {"carriers": "electrons"}, "method": {"name": "Boltzmann equation at a constant relaxation time, on r²SCAN's bands with spin–orbit coupling", "program": "The DFT code and BoltzTraP2 26.3.1", "known_error": "In our only tests with gaps over 1 eV in r²SCAN, on three oxides and TiCoSb, whose gaps reach 2.2 eV, it fell short of all 14 measured coefficients, typically by a third."}, "notes": ["BoltzTraP2 interpolated the bands from 104 k-points that symmetry leaves distinct, and misses further points near the edges by about 1 meV.", "Each mass is that of one parabolic band with as many electrons and the same conductivity or Seebeck coefficient.", "The values without an axis are for grains of all orientations side by side.", "While one sign of carrier conducts, the coefficient depends on how the relaxation time changes with energy, and not on its length. The second set of values has scattering in proportion to the density of states, which in doped crystals missed measurements by more, nearly always falling short, and sometimes had the wrong sign.", "The highest power factor is sought among the dopings of 10¹⁷ to 10²¹ per cm³ that give the coefficient the carriers' own sign, and leave the Fermi level within 0.5 eV of the gap.", "Doping only moves the Fermi level in the static crystal's bands, which is crude at 10²¹ per cm³. Phonon drag and polarons are left out, and whether the crystal can be so doped or so heated isn't calculated.", "The remaining notes are on the crystal's structure and ground state.", "The gap of a halide in r²SCAN is typically 25 to 35% too narrow, by our tests."], "caution": "Some of these results are doubtful; see the notes after them.", "structure": {"cell": {"a": 4.622, "c": 3.047}, "sites": [["Mg", "2a", 0, 0, 0], ["F", "4f", 0.3029, 0.3029, 0]], "relaxed_in": "r²SCAN", "starting_structure": "a measured one from the Crystallography Open Database"}, "values": {"net_doping_per_cm3": [1e+18, 1e+19, 1e+20, 1e+21], "seebeck_coefficient_microvolt_per_K": {"300 K": [-413, -222, -73, null], "600 K": [-503, -307, -131, null], "900 K": [-556, -359, -174, null]}, "seebeck_coefficient_with_scattering_by_density_of_states_microvolt_per_K": {"300 K": [-364, -179, -49, null], "600 K": [-456, -262, -96, null], "900 K": [-509, -313, -133, null]}, "seebeck_coefficient_by_axis_microvolt_per_K": {"a": {"300 K": [-413, -222, -73, null], "600 K": [-503, -307, -131, null], "900 K": [-556, -359, -174, null]}, "c": {"300 K": [-413, -222, -73, null], "600 K": [-503, -307, -131, null], "900 K": [-556, -359, -174, null]}}, "conductivity_over_relaxation_time_1e18_per_ohm_m_s": {"300 K": [0.052, 0.52, 5.1, null], "600 K": [0.051, 0.51, 5.0, null], "900 K": [0.051, 0.5, 5.0, null]}, "conductivity_over_relaxation_time_by_axis_1e18_per_ohm_m_s": {"a": {"300 K": [0.051, 0.51, 5.0, null], "600 K": [0.05, 0.5, 5.0, null], "900 K": [0.05, 0.5, 4.9, null]}, "c": {"300 K": [0.054, 0.54, 5.3, null], "600 K": [0.053, 0.53, 5.2, null], "900 K": [0.052, 0.52, 5.2, null]}}, "fermi_level_above_the_conduction_band_bottom_eV": {"300 K": [-0.06, 0.01, 0.14, null], "600 K": [-0.17, -0.05, 0.13, null], "900 K": [-0.31, -0.12, 0.1, null]}, "conductivity_mass_in_electron_masses": {"300 K": [0.54, 0.54, 0.55, null], "600 K": [0.55, 0.55, 0.56, null], "900 K": [0.56, 0.56, 0.57, null]}, "seebeck_mass_in_electron_masses": {"300 K": [0.54, 0.54, 0.54, null], "600 K": [0.54, 0.54, 0.54, null], "900 K": [0.54, 0.54, 0.55, null]}, "highest_power_factor_over_relaxation_time_1e10_W_per_m_K2_s": {"300 K": 3.1, "600 K": 8.6, "900 K": 16}, "doping_at_that_power_factor_per_cm3": {"300 K": 4e+19, "600 K": 1e+20, "900 K": 2e+20}, "seebeck_coefficient_at_that_power_factor_microvolt_per_K": {"300 K": -130, "600 K": -131, "900 K": -131}, "gap_of_these_bands_eV": 8.07}, "ground_state": {"method": "r²SCAN", "program": "dft", "energy_above_hull_meV_per_atom": 0, "magnetic_order": "none"}, "notes_on_the_results": {"notes": ["The bands have a gap of 8.07 eV, against a gap of 8.07 eV without spin–orbit coupling.", "Within 0.3 eV of their bottom, the conduction bands have minima at Γ (one valley).", "A null Seebeck coefficient at one doping is where the Fermi level would lie over 0.5 eV beyond the gap, which wasn't calculated."]}, "run_times": {"this_property": ["r²SCAN+SOC single point with band energies, 3 runs (6 atoms, 128 k-points): from 12 s (bands at 17 k-points) to 22 s (bands at 70 k-points) on 4 vCPUs (AMD EPYC), summing to 50 s.", "BoltzTraP2, band interpolation and Boltzmann transport (6 atoms, 7 bands, 104 irreducible k-points): 6 s on 4 vCPUs (AMD EPYC).", "BoltzTraP2, band interpolation and search for valleys (6 atoms, 7 bands, 104 irreducible k-points): 3 s on 4 vCPUs (AMD EPYC).", "Together these used 3.9 vCPU-minutes."]}}